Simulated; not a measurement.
{"formula": "Ba2Sr3CaMg2Si4O16", "space_group": "Pm", "property": "piezoelectric response", "method": {"name": "r²SCAN, from the Berry phases and stresses of strained cells, the Born charges and the vibrations at Γ, at 0 K", "program": "dft", "known_error": "In our tests of r²SCAN on three crystals like wurtzite, d₃₃ was 2 to 20% from the measured one, and a soft crystal's coefficients, or those whose electrons' and atoms' parts largely cancel, can be much further off."}, "notes": ["But for a few atoms, the crystal's cell is nearly 2 copies of a smaller one. The smaller cell's bands and phonon branches are folded into this one's zone, so a gap may be direct, or a state or mode lie at Γ, only by that folding.", "The remaining notes are on the crystal's structure and ground state.", "The gap in r²SCAN is typically 20 to 30% too narrow, by our tests."], "values": {"largest_longitudinal_e_C_per_m2": null, "largest_longitudinal_d_pC_per_N": null, "largest_shear_d_pC_per_N": null, "size_of_hydrostatic_d_pC_per_N": null, "largest_longitudinal_g_mV_m_per_N": null, "largest_thickness_coupling_k2_percent": null, "largest_shear_thickness_coupling_k2_percent": null, "largest_clamped_film_e31f_C_per_m2": null, "largest_harvesting_figure_GPa": null, "e_C_per_m2": null, "d_pC_per_N": null}, "structure": {"cell": {"a": 6.969, "b": 5.479, "c": 9.485, "beta": 90}, "sites": [["Ba", "1a", 0, 0, 0], ["Ba", "1b", 0.0003, 0.5, 0.5001], ["Sr", "1a", 0.3411, 0, 0.668], ["Sr", "1a", 0.6612, 0, 0.3333], ["Sr", "1b", 0.341, 0.5, 0.1655], ["Ca", "1b", 0.6681, 0.5, 0.8341], ["Mg", "1a", 0.5004, 0, 0.9987], ["Mg", "1b", 0.5005, 0.5, 0.5017], ["Si", "1a", 0.23, 0, 0.3336], ["Si", "1a", 0.7723, 0, 0.669], ["Si", "1b", 0.2262, 0.5, 0.8332], ["Si", "1b", 0.7723, 0.5, 0.1644], ["O", "1a", 0.0004, 0, 0.3333], ["O", "1a", 0.0016, 0, 0.6675], ["O", "1a", 0.3249, 0, 0.1752], ["O", "1a", 0.6782, 0, 0.8271], ["O", "1b", 0.0016, 0.5, 0.1659], ["O", "1b", 0.3205, 0.5, 0.6749], ["O", "1b", 0.6776, 0.5, 0.3234], ["O", "1b", 0.9941, 0.5, 0.8336], ["O", "2c", 0.3216, 0.2628, 0.9121], ["O", "2c", 0.3242, 0.2375, 0.413], ["O", "2c", 0.6777, 0.2395, 0.5912], ["O", "2c", 0.6781, 0.2641, 0.0836]], "relaxed_in": "r²SCAN", "starting_structure": "a calculated one from the Alexandria database"}, "ground_state": {"method": "r²SCAN", "program": "dft", "energy_above_hull_meV_per_atom": 7, "magnetic_order": "none"}, "notes_on_the_results": {"notes": ["No reliable coefficients were found. A vibration at Γ is imaginary, at 80i cm⁻¹, so in r²SCAN the crystal would distort, unless zero-point motion or heat holds it. The response to a strain is given only at a minimum. That vibration's kinetic energy is 94% O. Moving the atoms along the vibration at 80i cm⁻¹ would lower the space group to P1."]}, "run_times": {"this_property": ["r²SCAN DFPT Γ-point phonons, permittivity and Born charges with their ground state (28 atoms, 32 k-points, further k-points of its own for the field's response): 2.1 min on 16 vCPUs (Intel Xeon)."]}}